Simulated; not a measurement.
{"property": "migration barrier of a dopant or an impurity", "host": "ZnS", "host_structure": "zinc-blende", "guest": "Sn", "defect": "interstitial Sn", "charge": 2, "unpaired_electrons": 0, "choice_of_charge": "A rough first look in r²SCAN tried the charges +4, +2 and 0. This one was taken as the lowest of those over part of the gap. It needn't be the stable one at a given Fermi level.", "definition": "The highest point of the lowest path that was found on which the guest can travel without end in at least one direction, counted from the defect's lowest form (a form is a relaxed local minimum), at a fixed charge and spin. As for diffusion in equilibrium, the path needn't pass through that form, though a guest that starts there has to get out of it first. The guest may take a host atom's site while that atom stays beside it (within 3.3 Å for the lowest form, unless the path has a lower one, and about 4.7 Å on the way, or 0.3 Å more in the larger cell). It leaves out the energy to form the defect, and any trapping at others.", "method": "Plane-wave PAW DFT in our DFT code, on the host's r²SCAN lattice, with the supercell fixed and all atoms free. Forms were relaxed from many starts and joined by climbing-image elastic bands, in r²SCAN at 420 eV, in 64 sites with 2×2×2 k-points. The search then went on from its low forms and hops in 216 sites with one mean-value k-point. In all it took 105 relaxations and 78 bands in r²SCAN. r²SCAN's barrier is from single points on the deciding structures, at 520 eV with 2×2×2 k-points. HSE06's adds to each of those the change from r²SCAN to HSE06 in the 64-site cell, where both relaxed the forms and the bands. HSE06 had no search of its own. The barrier has no spin polarisation. Single points at 420 eV, with the searches' k-points, then tested the lowest form and the highest saddle against r²SCAN's triplet and, if that lay under 2.5 eV above, against a start with opposite spins. Warnings about magnetism can come from those. A charged cell has a uniform background, and no correction, which would nearly cancel in a barrier. There is no zero-point, thermal, spin–orbit or added dispersion term.", "known_errors": "Against measured barriers of interstitials, r²SCAN missed 13 in covalent semiconductors, mostly silicon, by 0.11 eV on average (at worst 0.75 too low); 5 of H, Li and He in TiO₂, SnO₂ and In₂O₃ by 0.42 eV on average (at worst 1.15 too low); and 10 loosely measured ones, most in nitrides, by 0.43 eV on average (at worst 1.15 too low). HSE06 did about as well. None was of a halogen or in HfO₂, ZrO₂ or Al₂O₃, and a measured barrier can include trapping or be along a harder direction. The search can miss a lower form or path. A second one, with other random starts and twice the effort, moved 3 of 97 barriers by over 0.1 eV. VASP, on the same structures, came within 0.02 eV of 18 r²SCAN barriers of closed-shell defects in hosts with a gap, on average, and 0.11 at worst.", "doubts": ["Some of these results are doubtful; see the notes after them."], "migration_barrier_eV": {"r2SCAN": 0.34, "HSE06": 0.37}, "r2SCAN_barrier_is_for_travel": "in all three dimensions", "directions": {"about": "These are r²SCAN's as relaxed, and those by extent count from form A. Directions and planes are in the conventional cell, and stand for their equivalents, which together may span more dimensions than one path does. All but the lowest had a lighter search, and so are upper bounds.", "r2SCAN_barriers_by_extent_of_travel_eV": {"in all three dimensions": 0.34}}, "path": {"about": "Structures and energies here are r²SCAN's as relaxed, before the final single points, and energies count from form A. A letter stands for all of a form's copies by symmetry, and a hop may be taken either way. Up to five of the lowest forms are listed, with those on the path. Other atoms than those named may lie well off their sites.", "forms": {"A": {"r2SCAN_energy_eV": 0.0, "is": "Sn 0.7 Å from a site of Zn, with a displaced Zn atom 3.1 Å from it. Nearest to the guest are 2 S at 2.57 to 2.58 Å, 2 S at 2.89 to 2.93 Å and 1 Zn at 3.14 Å."}, "B": {"r2SCAN_energy_eV": 0.02, "is": "Sn between the sites, with a displaced Zn atom 3.4 Å from it. Nearest to the guest are 2 S at 2.56 Å, 1 S at 2.77 Å and 3 Zn at 3.02 to 3.07 Å."}, "C": {"r2SCAN_energy_eV": 0.1, "is": "Sn 0.5 Å from a site of Zn, with a displaced Zn atom 2.6 Å from it. Nearest to the guest are 1 Zn at 2.59 Å and 4 S at 2.59 Å."}, "D": {"r2SCAN_energy_eV": 0.16, "is": "Sn between the sites. Nearest to the guest are 1 S at 2.49 Å, 4 Zn at 2.72 to 2.87 Å and 4 S at 2.86 to 2.87 Å."}, "E": {"r2SCAN_energy_eV": 0.18, "is": "Sn between the sites. Nearest to the guest are 2 S at 2.57 to 2.60 Å, 4 Zn at 2.79 to 2.88 Å, 2 S at 2.83 to 2.90 Å and 2 S at 3.14 to 3.17 Å."}, "F": {"r2SCAN_energy_eV": 0.22, "is": "Sn between the sites. Nearest to the guest are 3 S at 2.63 to 2.65 Å, 4 Zn at 2.83 to 2.87 Å and 3 S at 3.07 to 3.10 Å."}}, "hops": [{"hop": 1, "between": ["E", "A"], "largest_moves": "Zn by 2.0 Å and Sn by 1.2 Å", "r2SCAN_energies_along_it_eV": [0.18, 0.19, 0.2, 0.34, 0.22, 0.06, 0.03, 0.0], "is_the_highest": true}, {"hop": 2, "between": ["D", "E"], "largest_moves": "Zn by 0.7 Å", "r2SCAN_energies_along_it_eV": [0.16, 0.18, 0.19, 0.19, 0.18]}, {"hop": 3, "between": ["D", "D"], "largest_moves": "Zn by 1.1 Å, Zn by 1.0 Å and Sn by 0.8 Å", "r2SCAN_energies_along_it_eV": [0.16, 0.21, 0.2, 0.19, 0.16]}, {"hop": 4, "between": ["B", "A"], "largest_moves": "Sn by 1.6 Å", "r2SCAN_energies_along_it_eV": [0.02, -0.01, 0.11, 0.05, 0.0]}, {"hop": 5, "between": ["B", "A"], "largest_moves": "Sn by 0.6 Å", "r2SCAN_energies_along_it_eV": [0.02, 0.02, 0.02, 0.01, -0.01]}], "a_sequence_of_hops_that_repeats": [1, 2, 3, 2, 1, 4, 5], "at_the_highest_saddle": "Nearest to the guest are 2 S at 2.51 to 2.62 Å, 4 Zn at 2.80 to 2.92 Å and 3 S at 2.87 to 3.11 Å."}, "r2SCAN_as_relaxed_by_sites_in_the_supercell_eV": {"64": 0.29, "216": 0.34, "64, for the larger cell's form and saddle": 0.29}, "structures": {"about": "The cells are the host's r²SCAN ones. The atoms are those within 4.5 Å of the guest, in Å from it, as r²SCAN relaxed them. The saddle needn't lie beside the lowest form.", "space_group": "F-43m (216)", "conventional_cell_ang": [[5.389, 0.0, 0.0], [0.0, 5.389, 0.0], [0.0, 0.0, 5.389]], "supercell_ang": [[0.0, -16.167, 0.0], [-16.167, 0.0, 0.0], [0.0, 0.0, -16.167]], "lowest_form": ["Sn 0.00 0.00 0.00", "S -1.13 1.11 -2.03", "S -1.13 -2.03 1.10", "S 1.77 -1.62 -1.62", "S 2.34 1.25 1.24", "Zn 3.11 -0.28 -0.28", "Zn -2.32 -0.44 2.38", "Zn -2.32 2.38 -0.44", "Zn 0.46 2.39 2.38", "S -3.55 0.95 0.94", "S -0.86 0.92 3.61", "S -0.86 3.62 0.92", "Zn 0.47 -3.16 2.37", "Zn 0.47 2.37 -3.16", "Zn -2.37 -0.44 -3.22", "Zn -2.37 -3.22 -0.44", "Zn 3.35 -0.41 2.61", "Zn 3.36 2.62 -0.41", "S -3.61 -1.76 -1.76", "S 1.82 -1.75 3.66", "S 1.82 3.66 -1.75", "Zn 0.34 -3.15 -3.15"], "highest_saddle": ["Sn 0.00 0.00 0.00", "S 2.43 0.46 0.49", "S -0.57 0.22 -2.55", "Zn 0.95 1.83 1.91", "S -0.70 -2.76 0.39", "Zn -2.03 1.68 -1.16", "Zn 0.42 -2.46 -1.50", "Zn -2.06 -0.99 1.82", "S -0.50 2.93 0.29", "S -0.50 0.29 3.06", "S -3.27 0.26 0.27", "Zn 3.62 1.69 -1.10", "Zn 3.61 -1.15 1.72", "Zn 0.86 1.62 -3.81", "S 2.30 -2.61 -2.56", "S 2.18 2.93 -2.41", "Zn 0.89 -3.94 1.74", "S 2.16 -2.46 2.99", "Zn -1.95 -1.18 -3.85"]}, "notes_on_the_results": {"doubts": ["In r²SCAN a form with the displaced host atom further from the guest, or the host further rearranged, lies up to 0.2 eV below the lowest compact form. It isn't the zero here, so the barrier may be too low by that much, or the defect may break up before it travels."]}, "warnings_in_any_run_including_those_set_aside": {"cutoff_below_recommended": "The cutoff of 420 eV is below the recommended 500 eV.", "barrier_in_doubt": "The path is highest at an end point, so it has no barrier, to the accuracy of force_tolerance.", "neb_end_point": "The first end point is at least 0.029 eV higher than another geometry on the same side of the energy maximum, so the barrier from this end point is underestimated.", "lost_moment": "An atom or the cell lost its initial magnetic moment."}, "run_times": ["a first look at one charge, with several r²SCAN relaxations side by side, in our DFT code (65 atoms): 247 s on 16 vCPUs (AMD EPYC).", "a stretch of the search, which is many r²SCAN relaxations and elastic bands, in our DFT code, 5 runs (65 to 217 atoms): 438 to 6,887 s each on 16 vCPUs (AMD EPYC).", "r²SCAN single point, in our DFT code, 2 runs (65 atoms): 35 to 37 s each on 16 vCPUs (AMD EPYC).", "r²SCAN single point, at the higher cutoff and on the finer mesh, in our DFT code, 5 runs (217 atoms): 262 to 372 s each on 16 vCPUs (AMD EPYC).", "relaxations in r²SCAN and then in HSE06, in our DFT code, 3 runs (65 atoms): 115 to 211 s each on 16 vCPUs (AMD EPYC).", "elastic bands in r²SCAN and then in HSE06, with their ends' relaxations, in our DFT code, 2 runs (65 atoms): 573 to 904 s each on 16 vCPUs (AMD EPYC).", "HSE06 single point, in our DFT code (65 atoms): 143 s on 16 vCPUs (AMD EPYC).", "r²SCAN single points that test a closed shell against spin-polarised states, in our DFT code (217 atoms): 765 s on 16 vCPUs (AMD EPYC).", "r²SCAN and HSE06 single points that test a closed shell against spin-polarised states, in our DFT code, 2 runs (65 atoms): 780 to 831 s each on 16 vCPUs (AMD EPYC)."]}